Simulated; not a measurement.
{"formula": "ScWF6", "space_group": "R-3", "property": "refractive index and optical absorption", "method": {"name": "r²SCAN+U by independent particles, moved to HSE06's gap, without excitons, local fields, phonons or spin–orbit coupling", "program": "dft", "known_error": "We have no test on magnets, and in our tests on 54 other crystals with direct gaps over 1.2 eV, it missed the refractive index measured below the gap by 3% on average."}, "notes": ["In a magnet one shift for all transitions is crude, and those within an ion's own shell, which colour many such crystals, are missing. If p, d or f levels of W form a band edge, spin–orbit coupling mixes them, which can brighten a weak or forbidden transition, though not one that parity forbids.", "Spin–orbit coupling, which is left out, may change the gap and this spectrum.", "The onsets share the error of HSE06's gap. In our one test on a magnet of a 4d or 5d metal HSE06's gap was about 2 eV wider than the measured one, and in 44 magnetic insulators of 3d metals it missed by 0.7 eV on average.", "The remaining notes are on the crystal's structure and ground state.", "The gap in r²SCAN+U may be too narrow, but a U on Mo or W can also open a gap in a crystal that is really a metal.", "The magnetic orders were compared without spin–orbit coupling, which is strong on W, and can change which is lowest.", "r²SCAN+U can choose the wrong magnetic order, or give one to a crystal that really has none."], "structure": {"cell": {"a": 5.379, "c": 14.375}, "sites": [["Sc", "3a", 0, 0, 0], ["W", "3b", 0, 0, 0.5], ["F", "18f", 0.0039, 0.3947, 0.7483]], "relaxed_in": "r²SCAN+U (U = 3 eV on W)", "starting_structure": "a calculated one from the Alexandria database"}, "values": {"refractive_index_at_long_wavelengths": 1.57, "electronic_permittivity": 2.47, "refractive_index_at_589_nm": 1.6, "refractive_index_at_589_nm_by_polarisation": {"across c": 1.6, "along c": 1.61}, "birefringence_at_long_wavelengths": 0.011, "birefringence_at_589_nm": 0.014, "abbe_number": 24, "onset_of_direct_absorption_at_1_per_μm_eV": 3.8, "onset_above_band_gap_eV": 0.0, "onset_of_direct_absorption_at_10_per_μm_eV": 3.88, "direct_absorption_at_589_nm_per_μm": 0, "efficiency_of_an_ideal_solar_cell_0.5_μm_thick_by_direct_absorption_percent": 0.3}, "ground_state": {"method": "r²SCAN+U", "program": "dft", "energy_above_hull_meV_per_atom": 0, "magnetic_order": "antiferromagnetic"}, "notes_on_the_results": {"notes": ["Every transition is moved down by 0.06 eV, which makes the least direct gap 3.80 eV, as in HSE06. That is also its band gap, to within 0.02 eV.", "The transition across r²SCAN+U's least direct gap is forbidden or nearly so: its Kane energy 2|p|²/m is under 0.01 eV. No transition at that point up to 3.0 eV higher has a mean Kane energy of 1 eV. But absorption is strong just above that gap, so the transition across the least direct gap doesn't describe the edge.", "Up to 11 eV, the mean ε₂, smoothed by 0.1 eV, has 5 peaks, of which the lowest in energy and the most prominent are 2.4 at 4.0 eV, 3.0 at 8.3 eV, 2.8 at 9.6 eV and 3.4 at 10.6 eV."]}, "run_times": {"this_property": ["HSE06 single point with band energies (16 atoms, 25 k-points, bands at 4 k-points, spin-polarised): 35 s on 16 vCPUs (AMD EPYC).", "PBEsol+U single point (16 atoms, 16 k-points, spin-polarised): 9 s on 4 vCPUs (AMD EPYC).", "HSE06 single point (16 atoms, 25 k-points, spin-polarised): 46 s on 16 vCPUs (AMD EPYC).", "r²SCAN+U single point with independent-particle optics, 2 runs (16 atoms, 196 k-points, spin-polarised): 24 s (1 k-point for the optics, 49 empty bands) and 8.6 min (71 empty bands, k·p interpolation between the k-points) on 16 vCPUs (AMD EPYC).", "Together these used 2.8 vCPU-hours."]}}